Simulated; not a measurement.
{"material": "amorphous SiO₂/largely crystalline HfO₂ with an oxide layer of 50% Ac and 50% Hg", "family": "dipole layers between amorphous silica and largely crystalline hafnia", "design": {"dopant": "Hg", "codopant": "Ac", "share": 50}, "added_cations_1e14_per_cm2": {"Ac": 3.63, "Hg": 3.63}, "method": "Learned potentials made this structure. NEP89 quenched the two films, and PET-MAD relaxed them, and then, with every mass set to 25 u, melted the middle of the stack at 5000 K, held it at 3200 K for 4.5 ps, cooled it to 1400 K in 9 ps and then to 100 K, and relaxed it. r²SCAN at 500 eV (PAW, Γ point, dipole correction) then relaxed it for up to 12 steps, towards 0.12 eV/Å. Atoms tagged 0 stayed where the potentials put them, and those tagged 2 moved as one body. The undoped stacks' and crystalline oxides' values were calculated beforehand in the DFT code, with the same PAW files. A threshold shift is the vacuum step of a blank, which is the same stack with a layer of HfO₂, less this stack's.", "check_against_measurements": "This method missed its check: for six elements, differences between mean shifts were 0.32 V off, where 0.25 was allowed and predicting no change gives 0.44. That supports a large change's direction, and not its size. The other quantities are unchecked. No measured shift was compared for Ac. No measured shift was compared for Hg.", "limits": "There is no silicon channel, gate metal or fixed charge, and the layer was put at the interface by hand. The potentials have no explicit long-range electrostatics. PET-MAD's energies favour large dipoles more than r²SCAN's do, so it probably exaggerates differences between layers. The slab's free faces can set its gap. The melt's height is fixed by an assumed volume for each oxide, which the added thickness mostly repeats.", "note": "This is one small glass. Its step scatters from glass to glass by 0.6 to 1.2 V, depending on the layer, so only the mean of many is a prediction. A state's shares are as the DFT code divides it among the atoms, and another division would give other shares.", "zero_of_the_shifts": "The blank only adds HfO₂ to HfO₂, which should shift nothing, yet its vacuum step lies 0.26 ± 0.05 V from that of the stack with no layer, for an unknown cause. So the zero of these shifts is unsure by about that much, and those from the blank were mostly more negative than the measured ones.", "r2SCAN": {"vacuum_step_hafnia_less_silica_eV": -0.801, "slab_gap_eV": 1.22, "highest_filled_state_shares": {"O": 0.95, "Si": 0.0, "Hf": 0.04, "Ac": 0.0, "Hg": 0.01}, "lowest_empty_state_shares": {"O": 0.43, "Si": 0.02, "Hf": 0.01, "Ac": 0.01, "Hg": 0.53}, "threshold_shift_V": -0.7, "largest_force_left_eV_per_angstrom": 0.862, "dopants": {"Ac": {"effective_coordination_number": 6.91, "oxygen_bond_angstrom": 2.6, "share_of_its_oxygens_on_Si": 0.43, "share_of_its_oxygens_on_Hf": 0.57}, "Hg": {"effective_coordination_number": 2.59, "oxygen_bond_angstrom": 2.12, "share_of_its_oxygens_on_Si": 0.5, "share_of_its_oxygens_on_Hf": 0.5}}, "Si_O_Si_bridges": 43, "oxygens_on_one_Si": 10, "O_O_bonds": 0}, "structure_from_the_learned_potentials": {"cell_angstrom": [10.5, 10.5, 30.0], "elements": "O Si O O O O Si O O O Si O O O Si O O Si O Si O Si O O O Si O Si Si O Si Si O O O O Si O O O O O Si O O O O O Si Si Si Si O O O O O O O O Si O O Si Si Si O O Si O Si O O Hf O Hf Hf Hf Hf O Hf O Hf Hf O O Hf O Hf O Hf O Hf O O Hf O O O Hf O Hf O O O O O O O O O O Hf O O O O O O O O O O O Hf Hf Hf O Hf O O Hf O O O O Hf O Hf O Hf O O O O Ac O Hg Ac Hg O O Hg O O Hg O O O Ac O Ac", "tags": "010100001001101001000101011101000010001111011110110101011011111010010011112211221221121212112222111112212221122121222111122212211112121112222121111111111111111111", "positions_angstrom": [[2.121, 7.28, 5.492], [6.46, 9.492, 9.966], [10.264, 1.556, 8.227], [7.999, 1.911, 11.494], [2.691, 8.242, 7.982], [8.355, 8.876, 7.047], [4.831, 10.38, 6.376], [0.05, 10.174, 6.266], [5.466, 1.534, 11.62], [6.27, 8.581, 8.615], [0.687, 0.964, 7.004], [3.897, 0.124, 12.973], [1.169, 2.276, 10.266], [10.127, 7.461, 5.863], [1.077, 6.704, 11.433], [0.096, 8.623, 8.279], [5.405, 4.219, 6.642], [6.214, 4.81, 10.028], [1.073, 3.748, 7.832], [0.381, 2.865, 8.986], [3.674, 9.359, 5.798], [1.136, 1.837, 11.834], [3.021, 3.514, 5.969], [7.599, 9.008, 11.045], [0.8, 4.905, 5.508], [8.752, 2.692, 12.706], [7.822, 7.648, 13.356], [6.685, 1.839, 10.579], [0.868, 6.426, 6.076], [6.413, 3.206, 9.759], [1.425, 3.586, 6.257], [3.498, 0.993, 8.598], [4.831, 1.484, 5.902], [4.603, 10.494, 7.968], [6.809, 0.554, 9.586], [6.742, 6.724, 6.885], [9.913, 8.779, 6.817], [4.023, 2.496, 8.201], [3.408, 0.784, 10.198], [1.207, 4.955, 14.067], [7.743, 5.45, 10.043], [2.18, 2.873, 12.53], [6.857, 8.356, 7.129], [3.792, 4.588, 13.628], [2.08, 5.484, 11.76], [9.776, 3.86, 9.67], [8.787, 4.246, 12.176], [1.055, 6.288, 7.695], [2.307, 4.446, 13.004], [9.124, 4.907, 10.718], [1.317, 7.613, 8.585], [0.677, 9.474, 12.87], [0.813, 2.128, 5.854], [1.091, 7.943, 12.492], [2.126, 0.716, 7.746], [2.442, 9.791, 18.809], [3.655, 5.036, 16.228], [6.137, 9.443, 6.133], [1.292, 0.203, 11.971], [1.638, 7.391, 10.104], [4.358, 0.298, 11.47], [3.464, 2.537, 15.258], [5.531, 5.065, 11.462], [5.452, 5.758, 7.255], [7.959, 9.107, 12.658], [3.242, 7.932, 6.464], [4.287, 6.706, 6.649], [5.092, 9.47, 10.845], [4.372, 2.923, 6.658], [5.309, 5.519, 8.862], [4.192, 4.02, 15.131], [10.088, 6.161, 11.075], [4.416, 2.093, 20.058], [7.982, 7.428, 17.404], [2.531, 3.38, 22.487], [4.282, 4.794, 22.973], [0.399, 5.569, 15.788], [9.449, 3.227, 20.283], [4.281, 10.041, 22.986], [6.036, 5.906, 22.692], [5.918, 8.772, 20.304], [9.53, 3.376, 22.491], [0.781, 4.791, 22.973], [2.566, 8.588, 20.426], [9.134, 6.329, 16.037], [2.531, 0.654, 22.69], [9.675, 8.579, 20.349], [4.28, 8.667, 24.458], [0.736, 0.736, 18.964], [7.777, 3.419, 24.445], [4.037, 0.558, 18.762], [6.588, 6.17, 16.765], [9.532, 2.125, 24.075], [2.53, 8.628, 22.503], [4.278, 3.422, 24.443], [0.782, 10.04, 22.986], [9.556, 1.883, 18.67], [6.655, 7.542, 18.999], [0.814, 2.123, 20.475], [0.574, 5.76, 19.117], [7.822, 9.484, 20.822], [7.783, 4.792, 22.976], [0.781, 6.226, 24.503], [0.77, 9.881, 20.834], [4.282, 0.983, 24.503], [6.028, 3.382, 22.489], [6.029, 8.629, 22.503], [0.67, 4.595, 20.881], [7.778, 4.431, 20.917], [0.782, 0.982, 24.504], [0.784, 3.42, 24.443], [9.59, 9.9, 18.873], [2.532, 7.373, 24.082], [2.372, 4.696, 18.943], [7.787, 6.226, 24.506], [9.531, 0.649, 22.695], [6.033, 0.654, 22.692], [0.972, 7.354, 20.35], [9.548, 4.512, 18.782], [4.34, 4.53, 20.849], [6.125, 3.982, 18.503], [9.533, 5.904, 22.688], [9.529, 8.625, 22.501], [4.281, 6.227, 24.502], [6.075, 3.342, 20.359], [7.78, 10.039, 22.988], [6.032, 2.13, 24.073], [9.544, 9.576, 12.816], [2.59, 3.271, 20.268], [7.555, 1.926, 20.115], [10.306, 3.774, 16.263], [2.532, 2.13, 24.072], [4.187, 9.953, 20.835], [2.53, 5.906, 22.687], [4.176, 7.545, 19.978], [4.275, 0.259, 16.716], [7.898, 0.583, 18.595], [7.782, 0.98, 24.508], [9.533, 7.372, 24.082], [0.782, 8.667, 24.458], [6.033, 7.375, 24.084], [8.031, 9.294, 16.79], [7.777, 8.666, 24.459], [8.179, 2.436, 14.173], [5.76, 3.604, 15.15], [4.643, 5.832, 18.235], [7.51, 1.459, 16.851], [6.564, 6.362, 12.549], [7.762, 3.977, 16.626], [4.354, 7.698, 14.775], [2.466, 1.916, 18.555], [0.964, 9.718, 14.45], [1.646, 2.703, 16.367], [1.238, 6.406, 17.317], [0.657, 0.64, 16.86], [2.605, 10.148, 15.673], [5.973, 10.309, 18.94], [10.265, 2.101, 12.665], [7.203, 10.185, 13.585], [5.527, 1.142, 14.583], [9.359, 7.175, 18.944], [9.247, 0.3, 15.385]]}, "structure_after_r2SCAN": {"cell_angstrom": [10.5, 10.5, 30.0], "elements": "O Si O O O O Si O O O Si O O O Si O O Si O Si O Si O O O Si O Si Si O Si Si O O O O Si O O O O O Si O O O O O Si Si Si Si O O O O O O O O Si O O Si Si Si O O Si O Si O O Hf O Hf Hf Hf Hf O Hf O Hf Hf O O Hf O Hf O Hf O Hf O O Hf O O O Hf O Hf O O O O O O O O O O Hf O O O O O O O O O O O Hf Hf Hf O Hf O O Hf O O O O Hf O Hf O Hf O O O O Ac O Hg Ac Hg O O Hg O O Hg O O O Ac O Ac", "tags": "010100001001101001000101011101000010001111011110110101011011111010010011112211221221121212112222111112212221122121222111122212211112121112222121111111111111111111", "positions_angstrom": [[2.121, 7.28, 5.492], [6.451, 9.485, 9.938], [10.264, 1.556, 8.227], [8.025, 2.015, 11.29], [2.691, 8.242, 7.982], [8.355, 8.876, 7.047], [4.831, 10.38, 6.376], [0.05, 10.174, 6.266], [5.482, 1.596, 11.434], [6.27, 8.581, 8.615], [0.687, 0.964, 7.004], [3.914, 0.226, 12.927], [1.077, 2.223, 10.299], [10.127, 7.461, 5.863], [0.991, 6.656, 11.314], [0.096, 8.623, 8.279], [5.405, 4.219, 6.642], [6.267, 4.683, 9.874], [1.073, 3.748, 7.832], [0.381, 2.865, 8.986], [3.674, 9.359, 5.798], [1.022, 1.735, 11.844], [3.021, 3.514, 5.969], [7.567, 8.956, 11.013], [0.8, 4.905, 5.508], [8.69, 2.771, 12.55], [7.232, 7.752, 13.364], [6.712, 1.838, 10.392], [0.868, 6.426, 6.076], [6.491, 3.128, 9.439], [1.425, 3.586, 6.257], [3.498, 0.993, 8.598], [4.831, 1.484, 5.902], [4.603, 10.494, 7.968], [6.871, 0.501, 9.498], [6.742, 6.724, 6.885], [9.913, 8.779, 6.817], [4.023, 2.496, 8.201], [3.35, 0.785, 10.189], [1.15, 5.091, 13.76], [7.729, 5.435, 9.894], [2.061, 2.777, 12.556], [6.857, 8.356, 7.129], [3.7, 4.698, 13.147], [1.849, 5.283, 11.384], [9.79, 3.896, 9.605], [8.849, 4.325, 12.072], [1.055, 6.288, 7.695], [2.175, 4.417, 12.73], [9.114, 4.964, 10.586], [1.317, 7.613, 8.585], [0.543, 9.31, 12.863], [0.813, 2.128, 5.854], [1.008, 7.789, 12.491], [2.126, 0.716, 7.746], [2.291, 10.012, 18.382], [3.82, 6.034, 15.423], [6.137, 9.443, 6.133], [1.128, 0.092, 12.0], [1.645, 7.47, 10.112], [4.371, 0.358, 11.416], [3.65, 3.259, 15.412], [5.697, 4.67, 11.38], [5.452, 5.758, 7.255], [7.769, 9.132, 12.63], [3.242, 7.932, 6.464], [4.287, 6.706, 6.649], [5.088, 9.512, 10.818], [4.372, 2.923, 6.658], [5.309, 5.519, 8.862], [4.276, 4.612, 14.702], [9.967, 6.299, 10.898], [4.313, 2.313, 19.702], [7.862, 7.707, 17.121], [2.374, 3.607, 22.063], [4.124, 5.022, 22.549], [0.2, 5.856, 15.364], [9.264, 3.439, 19.874], [4.124, 10.269, 22.563], [5.879, 6.134, 22.269], [5.776, 8.968, 19.918], [9.373, 3.604, 22.067], [0.624, 5.019, 22.549], [2.39, 8.844, 20.021], [8.892, 6.511, 15.75], [2.374, 0.882, 22.267], [9.565, 8.82, 19.952], [4.123, 8.895, 24.034], [0.587, 0.991, 18.53], [7.62, 3.646, 24.022], [3.91, 0.769, 18.449], [6.264, 6.762, 16.291], [9.375, 2.353, 23.651], [2.373, 8.856, 22.079], [4.121, 3.65, 24.02], [0.625, 10.267, 22.563], [9.358, 2.098, 18.195], [6.53, 7.655, 18.694], [0.622, 2.355, 20.042], [0.401, 5.962, 18.706], [7.688, 9.747, 20.338], [7.626, 5.019, 22.552], [0.624, 6.454, 24.08], [0.639, 10.115, 20.42], [4.125, 1.21, 24.079], [5.871, 3.609, 22.065], [5.872, 8.857, 22.079], [0.546, 4.823, 20.438], [7.635, 4.666, 20.498], [0.625, 1.209, 24.081], [0.627, 3.648, 24.02], [9.503, 10.111, 18.442], [2.375, 7.6, 23.658], [2.192, 4.846, 18.452], [7.63, 6.453, 24.083], [9.374, 0.876, 22.272], [5.876, 0.882, 22.269], [0.856, 7.579, 19.893], [9.369, 4.731, 18.375], [4.162, 4.777, 20.382], [5.985, 4.313, 18.107], [9.376, 6.132, 22.265], [9.372, 8.853, 22.078], [4.124, 6.455, 24.078], [5.938, 3.589, 19.964], [7.623, 10.267, 22.565], [5.875, 2.357, 23.65], [9.402, 9.333, 12.854], [2.426, 3.489, 19.873], [7.391, 2.163, 19.71], [10.212, 4.04, 15.821], [2.375, 2.358, 23.648], [4.033, 10.196, 20.398], [2.373, 6.134, 22.264], [4.013, 7.799, 19.596], [4.174, 0.398, 16.342], [7.741, 0.749, 18.27], [7.625, 1.208, 24.084], [9.376, 7.6, 23.658], [0.625, 8.895, 24.034], [5.876, 7.602, 23.66], [7.871, 9.536, 16.541], [7.62, 8.894, 24.036], [7.995, 2.567, 13.968], [5.844, 4.245, 14.636], [4.364, 6.051, 17.998], [7.237, 1.648, 16.52], [6.452, 6.161, 12.436], [7.759, 4.131, 16.408], [5.164, 7.723, 14.778], [2.359, 2.123, 18.231], [0.857, 9.516, 14.434], [1.632, 3.075, 16.08], [1.088, 6.597, 16.884], [0.664, 1.004, 16.439], [2.507, 10.189, 15.447], [5.814, 10.466, 18.53], [10.143, 2.031, 12.672], [7.131, 10.333, 13.456], [5.508, 1.568, 14.458], [9.23, 7.388, 18.591], [9.204, 0.553, 15.137]]}, "run_times": ["melt and quench of 2 cells with the learned potential PET-MAD, 64 runs (162 atoms): 2,187 to 12,971 s each on 4 vCPUs (AMD EPYC, Intel Xeon).", "r²SCAN relaxation, 117 runs (162 atoms): 395 to 4,771 s each on 16 vCPUs (AMD EPYC, Intel Xeon).", "HSE06 single point (162 atoms): 1,364 s on 16 vCPUs (AMD EPYC)."]}